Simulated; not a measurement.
{"formula": "GdMnBr", "space_group": "P-3m1", "property": "band gap", "method": {"name": "HSE06, without phonons or spin–orbit coupling", "program": "dft", "known_error": "In our tests HSE06 left no gap in two magnets that are measured to have one of about 1 eV or more."}, "notes": ["The calculation keeps the crystal's symmetry, so it could miss a gap that needs orbitals or charges to order, or atoms to pair.", "The remaining notes are on the crystal's structure and ground state.", "Without a U, r²SCAN+rVV10 can turn an insulating oxide or halide with moments into a metal.", "r²SCAN+rVV10 can give a metal moments that are too large, or that the real one lacks, and can choose the wrong order.", "r²SCAN's large moments on Mn made several metals' volumes over 5% too large in our tests."], "values": {"band_gap_eV": 0.0}, "structure": {"cell": {"a": 3.97, "c": 11.301}, "sites": [["Gd", "2c", 0, 0, 0.1982], ["Mn", "2d", "1/3", "2/3", 0.0106], ["Br", "2d", "1/3", "2/3", 0.6377]], "relaxed_in": "r²SCAN+rVV10", "starting_structure": "a calculated one from the Alexandria database"}, "ground_state": {"method": "r²SCAN+rVV10", "program": "dft", "energy_above_hull_meV_per_atom": 52, "band_gap_eV": 0.0, "magnetic_order": "antiferromagnetic"}, "notes_on_the_results": {"notes": ["The bands touch, cross or nearly do, so any gap is under 0.05 eV.", "The band edges aren't followed once the gap has closed, so how far the bands overlap or have crossed is unknown."]}, "run_times": {"this_property": ["HSE06 single point with band energies (12 atoms, 98 k-points, bands at 7 k-points, spin-polarised): 3.3 min on 16 vCPUs (Intel Xeon).", "HSE06 single point with band energies (12 atoms, 98 k-points, bands at 7 k-points, spin-polarised): 1.9 min on 32 vCPUs (Intel Xeon).", "PBEsol+U single point (12 atoms, 16 k-points, spin-polarised): 12 s on 4 vCPUs (Intel Xeon).", "PBEsol+U search for the lowest filling of the orbitals (12 atoms, 16 k-points, spin-polarised, light settings): 85 s on 4 vCPUs (Intel Xeon).", "PBEsol+U single point (12 atoms, 16 k-points, spin-polarised): 11 s on 4 vCPUs (Intel Xeon).", "Together these used 2.0 vCPU-hours."]}}